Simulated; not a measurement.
{"formula": "Ce3Ir2Cu2Si4", "space_group": "Immm", "property": "Bader charges", "method": {"name": "r²SCAN, with Bader's analysis of the density", "program": "our DFT code", "known_error": "In our tests on over 100 crystals, our DFT code's and VASP's mean charges of an element differed by 0.01 e in the median, and by about 0.3 e at most, in perchlorates, where our DFT code's match a calculation with all the electrons."}, "notes": ["Sites are numbered by element in the order of the structure's list, and are given only where an element's atoms differ by 0.05 e or more.", "A Bader charge is not an oxidation state: in a salt it's usually smaller, and in an alloy it also counts how the atoms share the space.", "Our own script averages the atoms' charges, and gives any maximum of the density on a bond between two like atoms of a non-metal or metalloid to those atoms.", "Electrons between the atoms, as in an electride, count as an atom's unless the density has a maximum there.", "The values leave out spin–orbit coupling.", "The remaining notes are on the crystal's structure and ground state.", "r²SCAN leaves the 4f electron of trivalent Ce at the Fermi level, which can make an insulator a metal. A partly filled 4f shell has several states in r²SCAN, and a calculation can end in one that is up to 0.1 eV per atom above the lowest.", "r²SCAN can give a metal moments that are too large, or that the real one lacks, and can choose the wrong order."], "structure": {"cell": {"a": 4.099, "b": 4.129, "c": 24.178}, "sites": [["Ce", "2a", 0, 0, 0], ["Ce", "4j", 0.5, 0, 0.1469], ["Ir", "4i", 0, 0, 0.2493], ["Cu", "4j", 0.5, 0, 0.4026], ["Si", "4i", 0, 0, 0.4503], ["Si", "4j", 0.5, 0, 0.3033]], "relaxed_in": "r²SCAN", "starting_structure": "a calculated one from the Open Quantum Materials Database"}, "values": {"mean_charges_e": {"Ce": 1.51, "Ir": -1.46, "Cu": -0.65, "Si": -0.08}, "charges_of_unlike_sites_e": {"Ce1": 1.46, "Ce2": 1.53, "Si1": -0.82, "Si2": 0.66}, "mean_basin_volumes_Å3": {"Ce": 20.2, "Ir": 21.0, "Cu": 17.5, "Si": 16.7}}, "ground_state": {"method": "r²SCAN", "program": "our DFT code", "energy_above_hull_meV_per_atom": 0, "magnetic_order": "antiferromagnetic"}, "run_times": {"this_property": ["Our DFT code, r²SCAN single point with Bader charges (22 atoms, 240 k-points, spin-polarised): 15 min on 16 vCPUs (Intel Xeon)."]}}